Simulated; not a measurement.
{"material": "amorphous SiO₂/largely crystalline HfO₂ with an oxide layer of 75% Sc and 25% Mo", "family": "dipole layers between amorphous silica and largely crystalline hafnia", "design": {"dopant": "Sc", "codopant": "Mo", "share": 25}, "added_cations_1e14_per_cm2": {"Mo": 1.81, "Sc": 5.44}, "method": "Learned potentials made this structure. NEP89 quenched the two films, and PET-MAD relaxed them, and then, with every mass set to 25 u, melted the middle of the stack at 5000 K, held it at 3200 K for 4.5 ps, cooled it to 1400 K in 9 ps and then to 100 K, and relaxed it. r²SCAN at 500 eV (PAW, Γ point, dipole correction) then relaxed it for up to 12 steps, towards 0.12 eV/Å. Atoms tagged 0 stayed where the potentials put them, and those tagged 2 moved as one body. The undoped stacks' and crystalline oxides' values were calculated beforehand in the DFT code, with the same PAW files. A threshold shift is the vacuum step of a blank, which is the same stack with a layer of HfO₂, less this stack's.", "check_against_measurements": "This method missed its check: for six elements, differences between mean shifts were 0.32 V off, where 0.25 was allowed and predicting no change gives 0.44. That supports a large change's direction, and not its size. The other quantities are unchecked. No measured shift was compared for Mo. Measured with Sc alone, in other stacks: −0.05 V for a whole film of its oxide, with fixed charge taken out (Adachi et al., ECS Transactions 11(4), 157, 2007).", "limits": "There is no silicon channel, gate metal or fixed charge, and the layer was put at the interface by hand. The potentials have no explicit long-range electrostatics. PET-MAD's energies favour large dipoles more than r²SCAN's do, so it probably exaggerates differences between layers. The slab's free faces can set its gap. The melt's height is fixed by an assumed volume for each oxide, which the added thickness mostly repeats.", "note": "This is one small glass. Its step scatters from glass to glass by 0.6 to 1.2 V, depending on the layer, so only the mean of many is a prediction. A state's shares are as the DFT code divides it among the atoms, and another division would give other shares.", "zero_of_the_shifts": "The blank only adds HfO₂ to HfO₂, which should shift nothing, yet its vacuum step lies 0.26 ± 0.05 V from that of the stack with no layer, for an unknown cause. So the zero of these shifts is unsure by about that much, and those from the blank were mostly more negative than the measured ones. This layer's mean shift is negative from the blank and positive from the stack with no layer, so the calculation doesn't show which way it moves a threshold.", "threshold_shift_of_all_cells_V": {"mean": -0.052, "standard_error": 0.078, "cells": 125, "mean_from_the_stack_with_no_layer": 0.204}, "r2SCAN": {"vacuum_step_hafnia_less_silica_eV": -2.48, "slab_gap_eV": 1.975, "highest_filled_state_shares": {"O": 0.95, "Si": 0.02, "Hf": 0.01, "Sc": 0.01, "Mo": 0.0}, "lowest_empty_state_shares": {"O": 0.38, "Si": 0.0, "Hf": 0.04, "Sc": 0.0, "Mo": 0.57}, "threshold_shift_V": 1.684, "largest_force_left_eV_per_angstrom": 0.112, "dopants": {"Mo": {"effective_coordination_number": 3.93, "oxygen_bond_angstrom": 1.798, "share_of_its_oxygens_on_Si": 0.12, "share_of_its_oxygens_on_Hf": 0.5}, "Sc": {"effective_coordination_number": 5.27, "oxygen_bond_angstrom": 2.083, "share_of_its_oxygens_on_Si": 0.43, "share_of_its_oxygens_on_Hf": 0.75}}, "Si_O_Si_bridges": 40, "oxygens_on_one_Si": 16, "O_O_bonds": 0}, "structure_from_the_learned_potentials": {"cell_angstrom": [10.5, 10.5, 29.0], "elements": "O Si O O Si O O O Si O O O Si Si O O Si O O Si Si Si O O O O O O O Si Si O O Si O Si Si O Si O O O O O O O Si O O Si O Si O Si O Si O O O Si O O O Si O O Si Si O O O O O O Hf O O Hf O Hf O Hf O O Hf O O O O O O Hf O O Hf Hf O O Hf O Hf O O O O O O Hf Hf Hf O Hf O Hf Hf O Hf O O O O Hf O O O Hf Hf O O Hf O O O Hf O O Hf O O O Hf O O O O Sc O O O Sc O Sc O O O O Sc O O Mo O Sc Mo O O Sc O", "tags": "11101001111001111000000001101101110011010000100011111010011010010000101122212222121121212211212111112211211111222112112211221221122212111222122111111111111111111111111", "positions_angstrom": [[1.204, 5.217, 14.682], [0.494, 8.803, 10.894], [5.91, 6.082, 9.066], [5.727, 4.44, 7.238], [6.008, 8.448, 10.807], [9.86, 3.636, 5.839], [4.069, 10.345, 7.577], [7.402, 7.848, 10.225], [0.298, 9.857, 14.961], [6.894, 3.842, 9.588], [5.869, 7.882, 12.318], [3.89, 1.062, 5.235], [5.192, 7.603, 6.023], [6.256, 1.108, 10.561], [0.81, 5.283, 10.403], [3.112, 5.995, 9.243], [1.509, 6.314, 9.31], [2.062, 2.992, 5.587], [9.553, 6.292, 5.997], [6.739, 4.906, 8.396], [4.602, 10.347, 6.032], [10.162, 10.208, 6.464], [0.714, 2.523, 7.775], [4.682, 3.587, 5.15], [3.867, 2.398, 7.493], [4.575, 0.91, 15.887], [2.599, 2.32, 12.066], [0.279, 1.008, 5.667], [8.892, 2.373, 8.72], [8.47, 8.612, 9.295], [3.622, 2.554, 5.874], [1.24, 7.819, 9.849], [5.193, 1.916, 11.465], [4.718, 7.544, 13.373], [6.201, 0.14, 6.199], [4.479, 6.776, 8.866], [0.215, 3.929, 14.383], [0.266, 1.682, 10.287], [4.22, 1.172, 8.519], [3.334, 1.067, 9.855], [7.399, 4.626, 5.262], [4.439, 8.884, 5.325], [8.222, 4.952, 7.71], [5.248, 6.187, 5.228], [5.774, 1.29, 9.01], [1.017, 6.368, 7.704], [5.783, 4.693, 5.646], [9.318, 7.638, 8.332], [9.917, 5.909, 12.696], [10.302, 4.795, 11.626], [6.229, 10.038, 10.911], [3.688, 1.332, 11.461], [0.585, 8.155, 12.395], [8.778, 4.847, 6.163], [5.429, 2.62, 18.403], [7.301, 9.563, 6.702], [8.658, 9.953, 5.923], [1.429, 10.075, 11.249], [0.872, 2.935, 15.535], [10.303, 7.266, 7.088], [7.703, 1.736, 10.904], [10.142, 0.188, 8.019], [4.367, 7.405, 7.393], [8.206, 3.012, 10.026], [7.586, 9.566, 8.305], [0.325, 8.695, 6.434], [10.347, 1.604, 8.786], [0.586, 2.57, 6.159], [9.098, 4.028, 10.9], [6.732, 8.081, 6.3], [9.537, 9.248, 10.351], [4.705, 8.026, 9.929], [8.768, 9.352, 21.835], [5.269, 6.629, 22.034], [1.77, 8.103, 23.42], [3.636, 8.115, 19.749], [3.511, 1.708, 23.844], [0.015, 0.267, 22.314], [5.262, 4.1, 21.838], [0.016, 5.516, 22.321], [7.08, 1.845, 16.363], [5.271, 8.102, 23.425], [8.108, 2.35, 19.273], [6.124, 2.561, 13.899], [7.017, 0.265, 22.321], [5.226, 10.437, 18.124], [7.014, 1.705, 23.849], [6.936, 0.103, 20.184], [0.019, 9.398, 23.787], [1.767, 6.629, 22.032], [9.176, 4.152, 14.785], [5.314, 6.174, 16.242], [1.765, 1.379, 22.028], [4.084, 3.56, 15.59], [8.763, 2.852, 23.425], [8.579, 9.205, 19.71], [9.885, 6.696, 16.132], [3.582, 0.116, 20.211], [2.372, 4.367, 16.218], [4.547, 8.894, 14.452], [1.763, 2.851, 23.421], [7.022, 9.399, 23.797], [9.241, 7.872, 18.421], [1.678, 5.145, 18.036], [3.518, 6.959, 23.844], [0.199, 2.778, 19.134], [5.055, 5.56, 18.193], [5.174, 4.229, 19.671], [3.711, 1.431, 18.616], [1.856, 9.39, 19.648], [0.015, 1.704, 23.845], [3.516, 5.516, 22.319], [8.768, 6.629, 22.033], [2.303, 9.285, 12.98], [1.759, 3.903, 19.682], [8.766, 1.382, 22.032], [7.009, 1.16, 18.295], [6.917, 8.024, 19.779], [3.521, 9.401, 23.796], [0.02, 6.956, 23.848], [10.491, 10.082, 20.132], [8.883, 4.024, 19.741], [5.274, 9.35, 21.839], [5.267, 1.378, 22.035], [7.041, 4.895, 20.165], [8.77, 8.103, 23.422], [7.016, 5.514, 22.322], [0.07, 5.292, 20.16], [3.286, 6.149, 16.371], [3.516, 0.265, 22.318], [7.006, 4.147, 23.799], [1.773, 9.35, 21.834], [3.419, 5.344, 20.15], [5.263, 2.853, 23.424], [7.226, 6.99, 16.261], [8.247, 10.133, 17.927], [5.338, 9.111, 19.785], [8.757, 4.102, 21.841], [7.02, 6.955, 23.85], [1.763, 4.1, 21.838], [8.393, 5.311, 16.155], [0.008, 4.147, 23.795], [3.512, 4.15, 23.796], [1.47, 7.795, 18.525], [0.312, 3.548, 12.761], [8.613, 8.535, 16.548], [6.49, 4.439, 15.991], [6.805, 9.657, 15.799], [5.153, 6.311, 14.268], [0.196, 7.094, 14.111], [9.033, 4.894, 17.933], [0.032, 6.44, 18.208], [3.474, 2.817, 20.034], [3.251, 7.533, 12.747], [0.787, 0.316, 13.738], [0.01, 0.127, 16.333], [0.859, 1.55, 12.078], [2.04, 0.285, 18.178], [2.453, 2.781, 17.658], [5.12, 9.662, 16.019], [3.722, 0.003, 12.395], [0.709, 1.653, 17.397], [5.74, 2.723, 15.501], [4.761, 8.187, 17.057], [1.517, 8.722, 14.863], [3.217, 6.644, 18.455], [9.503, 8.869, 14.725]]}, "structure_after_r2SCAN": {"cell_angstrom": [10.5, 10.5, 29.0], "elements": "O Si O O Si O O O Si O O O Si Si O O Si O O Si Si Si O O O O O O O Si Si O O Si O Si Si O Si O O O O O O O Si O O Si O Si O Si O Si O O O Si O O O Si O O Si Si O O O O O O Hf O O Hf O Hf O Hf O O Hf O O O O O O Hf O O Hf Hf O O Hf O Hf O O O O O O Hf Hf Hf O Hf O Hf Hf O Hf O O O O Hf O O O Hf Hf O O Hf O O O Hf O O Hf O O O Hf O O O O Sc O O O Sc O Sc O O O O Sc O O Mo O Sc Mo O O Sc O", "tags": "11101001111001111000000001101101110011010000100011111010011010010000101122212222121121212211212111112211211111222112112211221221122212111222122111111111111111111111111", "positions_angstrom": [[1.187, 5.137, 14.645], [0.486, 8.788, 10.87], [5.911, 6.084, 9.068], [5.727, 4.44, 7.238], [6.011, 8.439, 10.799], [9.86, 3.636, 5.839], [4.069, 10.345, 7.577], [7.406, 7.841, 10.222], [0.261, 9.775, 14.917], [6.885, 3.839, 9.588], [5.86, 7.856, 12.306], [3.89, 1.062, 5.235], [5.192, 7.603, 6.023], [6.25, 1.093, 10.563], [0.826, 5.255, 10.382], [3.117, 5.989, 9.246], [1.516, 6.299, 9.292], [2.062, 2.992, 5.587], [9.553, 6.292, 5.997], [6.739, 4.906, 8.396], [4.602, 10.347, 6.032], [10.162, 10.208, 6.464], [0.714, 2.523, 7.775], [4.682, 3.587, 5.15], [3.867, 2.398, 7.493], [4.584, 0.832, 15.88], [2.592, 2.281, 12.086], [0.279, 1.008, 5.667], [8.883, 2.352, 8.708], [8.467, 8.61, 9.284], [3.622, 2.554, 5.874], [1.233, 7.796, 9.844], [5.185, 1.891, 11.476], [4.682, 7.477, 13.314], [6.201, 0.14, 6.199], [4.479, 6.776, 8.866], [0.207, 3.851, 14.319], [0.255, 1.689, 10.287], [4.22, 1.172, 8.519], [3.33, 1.061, 9.857], [7.399, 4.626, 5.262], [4.439, 8.884, 5.325], [8.222, 4.952, 7.71], [5.248, 6.187, 5.228], [5.772, 1.283, 9.017], [1.017, 6.368, 7.704], [5.783, 4.693, 5.646], [9.318, 7.638, 8.332], [9.911, 5.85, 12.662], [10.311, 4.748, 11.578], [6.225, 10.026, 10.925], [3.682, 1.31, 11.46], [0.57, 8.133, 12.369], [8.778, 4.847, 6.163], [5.44, 2.46, 18.368], [7.301, 9.563, 6.702], [8.658, 9.953, 5.923], [1.432, 10.053, 11.228], [0.868, 2.835, 15.45], [10.303, 7.266, 7.088], [7.694, 1.728, 10.898], [10.142, 0.188, 8.019], [4.367, 7.405, 7.393], [8.19, 2.993, 10.005], [7.586, 9.566, 8.305], [0.325, 8.695, 6.434], [10.347, 1.604, 8.786], [0.586, 2.57, 6.159], [9.092, 4.011, 10.866], [6.732, 8.081, 6.3], [9.532, 9.246, 10.345], [4.702, 8.03, 9.928], [8.739, 9.184, 21.765], [5.24, 6.461, 21.964], [1.74, 7.935, 23.35], [3.618, 7.978, 19.656], [3.481, 1.539, 23.774], [-0.014, 0.099, 22.244], [5.233, 3.932, 21.768], [-0.014, 5.348, 22.251], [7.101, 1.732, 16.3], [5.242, 7.934, 23.355], [8.155, 2.16, 19.188], [6.151, 2.431, 13.844], [6.987, 0.097, 22.251], [5.214, 10.282, 18.054], [6.985, 1.537, 23.779], [6.908, -0.039, 20.115], [-0.01, 9.23, 23.717], [1.737, 6.46, 21.962], [9.163, 4.025, 14.712], [5.305, 6.032, 16.168], [1.736, 1.211, 21.958], [4.112, 3.48, 15.515], [8.734, 2.684, 23.355], [8.558, 9.053, 19.638], [9.861, 6.581, 16.073], [3.564, -0.027, 20.136], [2.375, 4.245, 16.137], [4.486, 8.829, 14.402], [1.734, 2.683, 23.351], [6.993, 9.23, 23.727], [9.201, 7.702, 18.373], [1.662, 5.003, 17.955], [3.489, 6.791, 23.774], [0.203, 2.638, 19.047], [5.01, 5.375, 18.112], [5.143, 4.078, 19.597], [3.7, 1.283, 18.525], [1.833, 9.252, 19.57], [-0.014, 1.536, 23.775], [3.487, 5.348, 22.249], [8.738, 6.461, 21.963], [2.298, 9.239, 12.957], [1.742, 3.761, 19.613], [8.736, 1.214, 21.962], [7.003, 1.015, 18.227], [6.895, 7.879, 19.751], [3.492, 9.233, 23.726], [-0.009, 6.788, 23.778], [10.469, 9.928, 20.068], [8.86, 3.865, 19.66], [5.245, 9.182, 21.769], [5.237, 1.21, 21.965], [7.016, 4.717, 20.09], [8.74, 7.934, 23.352], [6.986, 5.346, 22.252], [0.042, 5.126, 20.085], [3.273, 6.032, 16.317], [3.486, 0.097, 22.248], [6.977, 3.979, 23.729], [1.743, 9.182, 21.764], [3.387, 5.198, 20.088], [5.234, 2.685, 23.354], [7.205, 6.854, 16.228], [8.201, 9.96, 17.852], [5.319, 8.965, 19.718], [8.728, 3.934, 21.771], [6.991, 6.787, 23.78], [1.734, 3.932, 21.768], [8.38, 5.186, 16.075], [-0.021, 3.979, 23.725], [3.482, 3.982, 23.726], [1.433, 7.644, 18.489], [0.323, 3.504, 12.7], [8.58, 8.391, 16.482], [6.504, 4.312, 15.921], [6.783, 9.526, 15.715], [5.119, 6.248, 14.214], [0.187, 7.026, 14.055], [9.001, 4.736, 17.851], [0.002, 6.29, 18.123], [3.444, 2.66, 19.952], [3.218, 7.473, 12.686], [0.739, 0.253, 13.714], [-0.041, 0.032, 16.292], [0.854, 1.493, 12.063], [2.024, 0.148, 18.103], [2.466, 2.645, 17.558], [5.103, 9.547, 15.967], [3.702, -0.023, 12.4], [0.717, 1.545, 17.312], [5.748, 2.587, 15.44], [4.786, 8.044, 16.974], [1.505, 8.667, 14.84], [3.182, 6.494, 18.389], [9.487, 8.766, 14.679]]}, "run_times": ["melt and quench of 2 cells with the learned potential PET-MAD, 64 runs (167 atoms): 2,486 to 5,265 s each on 4 vCPUs (AMD EPYC, Intel Xeon).", "r²SCAN relaxation, 127 runs (167 atoms): 100 to 968 s each on 16 vCPUs (AMD EPYC, Intel Xeon).", "HSE06 single point, 4 runs (167 atoms): 435 to 449 s each on 16 vCPUs (AMD EPYC)."]}